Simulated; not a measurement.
{"formula": "Sr2TaMoO6", "space_group": "I4/m", "property": "band gap and magnetic moments under pressure", "method": {"name": "r²SCAN+U (U = 2.7 eV on Mo), from cells of slightly less and more volume with the shape and atoms relaxed, at 0 K", "program": "dft", "known_error": "In our tests of r²SCAN on nine mostly stiff crystals without moments, the gap's dE/d ln V was on average 1.0 eV from the measured one and its dE/dP 7 meV per GPa, though a soft crystal's error per GPa can be many times that, and those tests say nothing of a magnet's slopes."}, "notes": ["The slopes leave out spin–orbit coupling, which can change them.", "The remaining notes are on the crystal's structure and ground state.", "The gap in r²SCAN+U may be too narrow, but a U on Mo or W can also open a gap in a crystal that is really a metal.", "r²SCAN+U can choose the wrong magnetic order, or give one to a crystal that really has none."], "caution": "Some of these results are doubtful; see the notes after them.", "structure": {"cell": {"a": 5.674, "c": 8.161}, "sites": [["Sr", "4d", 0, 0.5, 0.25], ["Ta", "2a", 0, 0, 0], ["Mo", "2b", 0, 0, 0.5], ["O", "4e", 0, 0, 0.2428], ["O", "8h", 0.194, 0.2902, 0]], "relaxed_in": "r²SCAN+U (U = 2.7 eV on Mo)", "starting_structure": "a calculated one, made by putting other elements into a structure from the Materials Project or the Crystallography Open Database and relaxing it with the learned potential PET-OMat"}, "values": {"gap_slope_with_pressure_meV_per_GPa": -14.8, "gap_slope_with_log_volume_eV": 2.5, "least_direct_gap_slope_with_log_volume_eV": 1.74, "log_moment_slope_with_log_volume": 0.21, "hydrostatic_bulk_modulus_GPa": 169}, "ground_state": {"method": "r²SCAN+U", "program": "dft", "energy_above_hull_meV_per_atom": 0, "band_gap_eV": 2.22, "band_gap_with_spin_orbit_eV": 2.21, "magnetic_order": "antiferromagnetic"}, "notes_on_the_results": {"notes": ["With 2% less and more volume (steps of 0.02 in ln V), and the shape and atoms relaxed, in the same magnetic order, the pressure changes by +3.53 and −3.24 GPa, which is a bulk modulus of 169 GPa. Each 1% of volume changes a by 0.37% and c by 0.26%.", "The r²SCAN+U gap changes by −50 meV when squeezed and by +50 meV when stretched, so dE/d ln V is 2.50 eV and dE/dP is −14.8 meV per GPa.", "The least direct gap changes by −34 meV when squeezed and by +35 meV when stretched, so its dE/d ln V is 1.74 eV and its dE/dP is −10.3 meV per GPa.", "The integral of the spin density's size, which is 0.30 μB per atom, changes by −0.42% when squeezed and by +0.41% when stretched, so d ln m/d ln V is 0.21.", "Its elastic constants didn't settle whether the structure is mechanically stable, and these results are for it with its symmetry kept.", "The remaining notes are on the crystal's structure and ground state.", "The lowest calculated mixture of competing phases rests on the fitted energy of Mo, with which that metal's compounds are usually off by 0.1 eV for each of its atoms, and seldom by over 0.3. Alloys and other metal-rich compounds of Mo are left out in r²SCAN+U, and one of them might lower the mixture."]}, "run_times": {"this_property": ["r²SCAN+U relaxation in a fixed cell, 5 runs (20 atoms, 150 k-points, spin-polarised): from 11 s (1 step) to 22 s (4 steps) on 16 vCPUs (AMD EPYC), summing to 82 s.", "r²SCAN+U single point with band energies, 3 runs (20 atoms, 150 k-points, spin-polarised): from 15 s (bands at 17 k-points) to 19 s (bands at 30 k-points) on 16 vCPUs (AMD EPYC), summing to 50 s.", "Together these used 35 vCPU-minutes."]}}